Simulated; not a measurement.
{"series": "AlN with 8 Ga on cation sites and 8 X on cation sites, in a cell of 48 formula units, stress-free", "what_changes": "the element X", "about": "These values are gathered from the members' own records, and the series may have further members that aren't given here. A pair of members is compared in the methods that have both. The methods disagree on it if two put it in opposite orders, each by more than any stated margin, and it's otherwise too close to tell if one is within that margin. Signs are counted likewise. A percentage is null where the mean size is within the margin. Agreement between methods doesn't show that they're right.", "quantities": [{"quantity": "the rock salt phase's energy over the wurtzite phase's, in meV per formula unit"}, {"quantity": "the wurtzite phase's gap, in eV", "methods_and_checks": ["DFT, from structures that the learned potential PET-MAD proposed. Each semilocal functional has its own relaxations, and any other method is a single point on those of r²SCAN+rVV10. The gap counts a defect's level. The nearest checks against measurements follow. The HSE06 gap, against AlScN, AlBN, AlYN and ZnMgO films: 12% off on 13 values (mark 10%); the changes are 39% off; 7 of 8 go the right way. This missed our marks."], "agreement": {"margin": 0.03, "all methods": {"on_each_pair's_order": {"agree": 6, "disagree": 0}}}}, {"quantity": "the barrier to uniform reversal by the layered hexagonal structure, in meV per formula unit"}, {"quantity": "the barrier on the lowest free path found, in meV per formula unit"}, {"quantity": "the polarisation that reverses by the layered hexagonal structure, in μC/cm²", "methods_and_checks": ["DFT, from structures that the learned potential PET-MAD proposed. Each semilocal functional has its own relaxations, and any other method is a single point on those of r²SCAN+rVV10. The nearest checks against measurements follow, for r²SCAN+rVV10. The polarisation, against the remanent one of AlScN, AlBN, AlYN, AlGdN, GaScN and ZnMgO films: 7% off on 15 values (mark 10%); the changes are 37% off; 6 of 6 go the right way. This met our marks."], "agreement": {"margin": 0.3, "all methods": {"on_each_pair's_order": {"agree": 5, "disagree": 0, "too_close_to_tell": 1}}}}]}